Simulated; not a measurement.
{"formula": "Ni8Zn2Sn", "space_group": "C2/m", "property": "magnetic ground state among collinear orders", "method": {"name": "r²SCAN", "program": "dft", "known_error": "On metals of V to Ni other than oxides and halides in our tests, it told rightly whether a magnet has a net moment or is an antiferromagnet in 82 of 96, made strong magnets' net moments 14% too large on average, and gave moments to 13 of 22 that have no magnetic order. Its competing phases and elements may have used any of our builds. Put on one zero, their energies agreed within 0.13 meV per atom in nine of ten, but about one magnetic run in fifty ended in another state."}, "notes": ["The moments are spins alone, and a site's is that within a sphere whose radius is about 0.4 of its atom's shortest bond.", "A label such as Ni1 counts that element's sites, in the structure's order.", "The values with spin–orbit coupling rest on a further run, with no atom moved and the spins started along c. All the others leave it out.", "Moments that are too large can reverse the polarisation's sign, as they do in iron.", "In our tests r²SCAN made most magnetic metals' net moments too large, a few by over half. A weak moment can be several times too large, and even a large one may not be real."], "caution": "Some of these results are doubtful; see the notes after them.", "structure": {"cell": {"a": 12.899, "b": 3.64, "c": 5.656, "beta": 105.31}, "sites": [["Ni", "4i", 0.0919, 0, 0.4656], ["Ni", "4i", 0.1845, 0, 0.9109], ["Ni", "4i", 0.3585, 0, 0.8084], ["Ni", "4i", 0.4544, 0, 0.2849], ["Zn", "4i", 0.2746, 0, 0.3561], ["Sn", "2a", 0, 0, 0]], "relaxed_in": "r²SCAN", "starting_structure": "a calculated one from the Alexandria database"}, "values": {"magnetic_order": "ferromagnetic", "kind_of_order_is_decided_in_this_method": false, "net_moment_μB_per_formula_unit": 2.13, "magnetisation_T": 0.19, "site_moments_μB": {"Ni1": 0.31, "Ni2": 0.36, "Ni3": 0.3, "Ni4": 0.25}, "spin_polarisation_at_fermi_level_percent": -30, "with_spin_orbit": {"sizes_of_spin_moments_μB": {"Ni": {"from": 0.24, "to": 0.35}}, "net_spin_moment_μB_per_formula_unit": 2.04}, "without_it_on_the_same_k_points": {"sizes_of_spin_moments_μB": {"Ni": {"from": 0.25, "to": 0.36}}, "net_spin_moment_μB_per_formula_unit": 2.08}, "list_of_orders": [{"order": "parallel spins", "energy_meV_per_magnetic_atom": 0}, {"order": "spins opposed in none of the Ni2–Ni3 pairs at 2.46 Å, all of the Ni1–Ni2 pairs at 2.49 Å, none of the Ni1–Ni1 pairs at 2.50 Å and half of the Ni1–Ni2 pairs at 3.64 Å (0.3 μB on only 3/4 of the Ni)", "energy_meV_per_magnetic_atom": 0.8}, {"order": "spins opposed in none of the Ni2–Ni3 pairs at 2.46 Å, none of the Ni1–Ni2 pairs at 2.49 Å, all of the Ni1–Ni1 pairs at 2.50 Å and half of the Ni1–Ni2 pairs at 3.64 Å (0.2 μB on only 3/4 of the Ni)", "energy_meV_per_magnetic_atom": 1.2}]}, "ground_state": {"method": "r²SCAN", "program": "dft", "energy_above_hull_meV_per_atom": 46}, "notes_on_the_results": {"notes": ["By their coarse meshes of k-points, the list's energies can be several meV off.", "The polarisation is averaged over about 0.1 eV, and is negative since it favours the minority spin.", "The magnetic order is undecided, since the lowest states are too close to rank with confidence. One of them has opposed spins and no net moment, and the values are for another. DFT often gives a metal weak moments that the real one lacks, so this one's may not be real.", "This is the lowest state found from 47 collinear starts. The list's distances and energies, per Ni, are from rougher runs with fewer k-points, on the structure relaxed from parallel spins. With the two compared states relaxed and with the full k-points, the best other state lies 0.9 meV per Ni higher. The list leaves out further states, from +1.8 up."]}}